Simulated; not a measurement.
{"formula": "Fr2TlCeF6", "space_group": "Fm-3m", "property": "band gap", "method": {"name": "HSE06, without phonons or spin–orbit coupling", "program": "dft", "known_error": "We have no test on such magnets, and in our tests on 44 magnetic insulators of 3d metals HSE06 missed the measured gap by 0.7 eV on average."}, "notes": ["Spin–orbit coupling, which is left out, may narrow this gap.", "In our tests on 202 insulators with thallium, it took 0.15 eV off the gap in the median, and up to 1.0.", "HSE06's band edges were sought on its k-mesh, at points where the ground state's bands lie at or near their edges, and where its own levels pointed to a narrower gap. So a place that symmetry doesn't fix is usually taken from those bands, and is only rough.", "Coordinates of k are in the reciprocal axes of the conventional cell.", "The remaining notes are on the crystal's structure and ground state.", "Nearly all the compounds of Fr from which the hull is built are copies of like elements' compounds, so a missing competing phase is likelier than usual.", "r²SCAN+U can choose the wrong magnetic order, or give one to a crystal that really has none."], "caution": "The crystal's structure or ground state is in some doubt; see the notes after the results.", "structure": {"cell": {"a": 9.914}, "sites": [["Fr", "8c", 0.25, 0.25, 0.25], ["Tl", "4a", 0, 0, 0], ["Ce", "4b", 0.5, 0.5, 0.5], ["F", "24e", 0.2692, 0, 0]], "relaxed_in": "r²SCAN+U (U = 1 eV on Ce)", "starting_structure": "a guess, made by putting other elements into another crystal's structure, with its cell estimated from like compounds, by learned potentials and a fit to DFT's volumes"}, "values": {"band_gap_eV": 3.76, "gap_type": "direct", "valence_top_at": "near k = (0.67, 0, 0)", "conduction_bottom_at": "near k = (0.67, 0, 0)", "least_direct_gap_eV": 3.76, "band_gap_with_spin_orbit_eV": null, "sizes_of_the_largest_moments_within_atomic_spheres_μB": {"Ce": 0.93}}, "ground_state": {"method": "r²SCAN+U", "program": "dft", "energy_above_hull_meV_per_atom": 17, "band_gap_eV": 2.24, "band_gap_with_spin_orbit_eV": 2.04, "magnetic_order": "ferromagnetic", "kind_of_order_is_decided_in_this_method": false}, "notes_on_the_results": {"notes": ["Both edges belong to the majority spin.", "The valence bands are as high at W, to within 0.01 eV.", "HSE06 with spin–orbit coupling isn't set up here for magnets. The change that the coupling makes in r²SCAN+U would leave a gap of 3.56 eV, but what it does to this partly filled shell there needn't hold in HSE06.", "The remaining notes are on the crystal's structure and ground state.", "The magnetic order is undecided, since the lowest states are too close to rank with confidence. The spins lie 7.0 Å or more apart and hardly couple, so they would be paramagnetic at all but the lowest temperatures."]}, "run_times": {"this_property": ["HSE06 single point with band energies, 2 runs (10 atoms, 3×3×3 k-mesh, spin-polarised): 77 s (bands at 1 k-point) and 2.6 min (bands at 3 k-points) on 16 vCPUs (Intel Xeon)."]}}